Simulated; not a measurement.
{"formula": "TlMnSe2", "space_group": "R-3m", "property": "relaxed structure and formation energy", "method": {"name": "r²SCAN", "program": "our DFT code", "known_error": "On magnetic metals in our tests, it missed measured formation enthalpies by 0.08 eV per atom and volumes by 2% on average. Its competing phases and elements may have used any of our builds. Put on one zero, their energies agreed within 0.13 meV per atom in nine of ten, but about one magnetic run in fifty ended in another state."}, "notes": ["A learned potential took the relaxation's first steps, and DFT finished it. No distortion of lower symmetry was looked for, except any that an order of spins or orbitals brings, so the crystal may be unstable against one.", "The values with spin–orbit coupling rest on a further run, with no atom moved and the spins started along c. All the others leave it out. In our tests on six compounds, our DFT code and VASP differed by 0.01 eV per atom on average in the coupling's effect on the formation energy.", "The hull is built from a list of measured and predicted phases of these elements, in the same method. Most of those were relaxed by a learned potential and then loosely by DFT, which in a few left the potential's cell as it was.", "In our tests the cohesive energies of 22 transition metals missed by 0.4 eV per atom on average, and a compound carries its elements' errors in proportion.", "Without spin–orbit coupling, which lowers free atoms of Tl, Pb, Bi and Po, the cohesive energy is too high.", "The states at the Fermi level are averaged over about 0.1 eV.", "The formation energy is relative to hcp Tl, antiferromagnetic δ-Mn (lower in r²SCAN than its usual form) and trigonal Se.", "Without a U, r²SCAN can turn an insulating sulfide or selenide with moments into a metal, as r²SCAN did GaV₄S₈ in our tests, though most such metals had no gap in HSE06 either.", "r²SCAN can give a metal moments that are too large, or that the real one lacks, and can choose the wrong order."], "values": {"formation_energy_eV_per_atom": -0.671, "energy_above_hull_meV_per_atom": 11, "cohesive_energy_eV_per_atom": 3.26, "band_gap_eV": 0.0, "states_at_fermi_level_per_eV_per_atom": 0.32, "unenhanced_sommerfeld_coefficient_mJ_per_K2_per_mol_of_atoms": 0.75, "density_g_per_cm3": 7.25, "volume_Å3_per_atom": 23.9, "magnetic_order": "ferromagnetic", "kind_of_order_is_decided_in_this_method": true, "net_moment_μB_per_formula_unit": 4.06, "formation_energy_with_spin_orbit_eV_per_atom": -0.641, "band_gap_with_spin_orbit_eV": 0.0, "states_at_fermi_level_with_spin_orbit_per_eV_per_atom": 0.33, "dimensions_of_bonding": 3, "is_polar": false, "nearest_neighbours_Å": {"Mn–Se": 2.63, "Tl–Se": 3.22}, "neighbours": {"Tl": "6 Se at 3.22 Å", "Mn": "6 Se at 2.63 Å [MnSe₆ octahedron, angles 85 to 95°]", "Se": "3 Mn at 2.63 Å and 3 Tl at 3.22 Å"}, "shortest_distances_of_other_pairs_Å": {"Tl–Tl": 3.86, "Mn–Mn": 3.86}, "lowest_mixture_of_other_formulas": [{"formula": "Tl2Mn3Se4", "space_group": "P2/c", "share_of_atoms": 0.562, "formation_energy_eV_per_atom": -0.798, "structure_is_by_analogy": true}, {"formula": "TlSe", "space_group": "I4/mcm", "share_of_atoms": 0.25, "formation_energy_eV_per_atom": -0.377, "structure_is_from": "the Materials Project"}, {"formula": "MnSe2", "space_group": "P-3m1", "share_of_atoms": 0.188, "formation_energy_eV_per_atom": -0.675, "structure_is_by_analogy": true}], "energy_above_that_mixture_meV_per_atom": -1}, "structure": {"cell": {"a": 3.856, "c": 22.27}, "sites": [["Tl", "3a", 0, 0, 0], ["Mn", "3b", 0, 0, 0.5], ["Se", "6c", 0, 0, 0.2292]], "relaxed_in": "r²SCAN", "before_relaxation": {"source": "a calculated one from the Open Quantum Materials Database", "space_group": "R-3m", "cell": {"a": 3.816, "c": 22.743}, "sites": [["Tl", "3a", 0, 0, 0], ["Mn", "3b", 0, 0, 0.5], ["Se", "6c", 0, 0, 0.2274]]}}, "notes_on_the_results": {"notes": ["Through its 6 Se, Tl shares edges with 6 Tl and 6 Mn, and corners with 6 Mn. Through its 6 Se, Mn shares edges with 6 Tl and 6 Mn, and corners with 6 Tl.", "The crystal lies 11 meV per atom above another structure of this formula, one from our own calculations in space group Pnma. That structure has a formation energy of −0.681 eV per atom and 26.3 Å³ per atom, and is listed with 16 atoms in its primitive cell. On its own mesh of k-points, that structure's gap is 0.5 eV in r²SCAN (a full calculation may find another magnetic order, and a gap that differs by about 1 eV).", "The MnSe₂ in the mixture lies 46 meV per atom below a measured form, which is in space group Pa-3 (COD 1010097).", "The relaxed crystal is itself among the listed phases, one from OQMD."]}, "run_times": {"relaxation_and_ground_state": ["The learned potential PET-OMat, first guess at the structure, which DFT may not use (4 atoms): 8 s on 4 vCPUs (AMD EPYC).", "Our DFT code, r²SCAN single point, 5 runs (spin-polarised): from 10 s (4 atoms, 100 k-points) to 16 s (4 atoms, 400 k-points, light settings) on 4 vCPUs (Intel Xeon), summing to 68 s.", "Our DFT code, r²SCAN single point, 4 runs (spin-polarised, light settings): from 4 s (8 atoms, 196 k-points) to 10 s (16 atoms, 108 k-points) on 16 vCPUs, summing to 23 s.", "Our DFT code, r²SCAN relaxation (4 atoms, 400 k-points, spin-polarised, 6 steps): 39 s on 4 vCPUs (Intel Xeon).", "Our DFT code, r²SCAN relaxation, 5 runs (spin-polarised): from 12 s (8 atoms, 200 k-points, 6 steps) to 30 s (16 atoms, 289 k-points, 3 steps) on 16 vCPUs (Intel Xeon), summing to 1.7 min.", "Our DFT code, r²SCAN single point with band energies (4 atoms, 2,704 k-points, bands at 276 k-points, spin-polarised): 25 s on 16 vCPUs (Intel Xeon).", "Our DFT code, r²SCAN single point with density of states (4 atoms, 1,728 k-points, spin-polarised): 18 s on 16 vCPUs (Intel Xeon).", "Our DFT code, r²SCAN+SOC single point with density of states (4 atoms, 1,728 k-points): 34 s on 16 vCPUs (Intel Xeon).", "Together these used 62 vCPU-minutes."]}}